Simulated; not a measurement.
{"formula": "BaNiC2", "space_group": "Amm2", "property": "second-order optical susceptibility", "method": {"name": "r²SCAN perturbation theory to third order, for the electrons at low frequency with the ions held", "program": "The DFT code, with our own scripts for the figures over directions", "known_error": "The error of these figures isn't known, since our tests against measurement counted no such run."}, "notes": ["The response has local fields but no excitons, and keeps r²SCAN's own gap, which is about 0.4 eV on its k-mesh, though a mesh can miss the band edges.", "The remaining notes are on the crystal's structure and ground state.", "In an intermetallic compound, boride, carbide or silicide of a transition metal, the gap in r²SCAN can be too wide as well as too narrow."], "caution": "Some of these results are doubtful; see the notes after them.", "structure": {"cell": {"a": 4.395, "b": 4.628, "c": 6.192}, "sites": [["Ba", "2a", 0, 0, 0], ["Ni", "2b", 0.5, 0, 0.3761], ["C", "4e", 0.5, 0.1431, 0.6822]], "relaxed_in": "r²SCAN", "starting_structure": "a calculated one from the Alexandria database"}, "values": {"powder_d_pm_per_V": null, "largest_d_with_pump_and_harmonic_polarised_alike_pm_per_V": null}, "ground_state": {"method": "r²SCAN", "program": "dft", "energy_above_hull_meV_per_atom": 51, "magnetic_order": "none"}, "notes_on_the_results": {"notes": ["This run failed a check, so its figures are only in these notes, as calculated, and aren't given as values. In r²SCAN the least direct gap is only 0.50 eV, under our limit of 0.7 eV, below which a response of third order depends strongly on the gap, and may not be converged.", "d = χ⁽²⁾/2 in pm/V, with x, y and z along a, b and c: d₃₂ = +206, d₃₁ = −65.9, d₃₃ = +10.1, and symmetry gives the rest.", "Kurtz and Perry's root mean square over orientations, as for a powder, is 135 pm/V. With the pump and its harmonic polarised alike, d reaches 240 pm/V, at θ = 54° from z and φ = 90° from x.", "The electrons' refractive index at low frequency is 2.929 for light polarised along a, 3.395 along b and 3.763 along c. Miller's ratio, the powder's d over the cube of the mean susceptibility of 10.4, is 0.119 pm/V. The run bounds its own numerical error at 0.17 pm/V in an entry of d.", "The remaining notes are on the crystal's structure and ground state.", "Another structure of this formula, one from our own calculations in space group P4/nmm, lies 22 meV per atom below the crystal."]}, "run_times": {"this_property": ["r²SCAN DFPT Raman tensors and χ⁽²⁾ with their ground state (4 atoms, 6×6×6 k-mesh, 3,584-point k-mesh for the density and further k-points of its own for the field's response): 3.0 min on 16 vCPUs (AMD EPYC)."]}}